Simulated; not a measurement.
{"material": "LaAl₀.₅In₀.₅O₃/Ba₀.₅Pb₀.₅Sn₀.₂₅Ti₀.₇₅O₃ on SrTiO₃(001)", "family": "junctions of perovskite oxides", "design": {"substrate": "SrTiO3", "face": "001", "first": "LaAl0.5In0.5O3", "second": "Ba0.5Pb0.5Sn0.25Ti0.75O3"}, "junction": "LaAl₀.₅In₀.₅O₃/Ba₀.₅Pb₀.₅Sn₀.₂₅Ti₀.₇₅O₃ on SrTiO₃(001)", "structure": "perovskite", "substrate": "SrTiO₃", "face": "(001)", "method": {"program": "dft", "version": "0.2.0 for most permittivities and relaxations of superlattices", "settings": "PAW at 520 eV. Each layer is relaxed in r²SCAN as a strained bulk crystal. Its band edges are those of a dielectric-dependent hybrid, which is PBE0 with its share of exact exchange set once to the inverse of the layer's electronic permittivity in r²SCAN. r²SCAN adds the shifts from a finer k-mesh and from spin–orbit coupling. The potentials at the atoms of an r²SCAN superlattice line up the two layers, whose middles are held while the interfaces relax, and the barriers are the mean of its two interfaces'."}, "check_against_measurements": {"summary": "The barrier for holes was compared with five measured junctions (Schafranek et al., 2011; Treske et al., 2015; Baniecki et al., 2017; Kim et al., 2019; Hoffmann et al., 2026), which are too few for a verdict. Two of the five are photoemission values that their authors think 0.3 and 0.4 eV too small, and two more junctions were left out since laboratories disagree. Its mean error was 0.58 eV in a value, more than the measured values' mean size of 0.34 eV, and 0.43 eV in a change between two junctions, which beats predicting no change (0.73 eV) only through one of the five. Two barriers calculated as 1.1 eV were measured as 0.16 and 0.30 eV, and one calculated as −0.54 eV as 0.15 eV. HSE06, which hadn't been chosen beforehand, did better on the same five, with 0.37 eV in a value and 0.16 eV in a change. The barrier for electrons did worse than predicting no change, with a mean error of 1.2 eV on six junctions, whose values were derived from valence offsets and gaps, or from tunnelling fits that their authors call underestimates (Kim et al., 2017 and 2019; Cho et al., 2021). Alloys and the gaps are unchecked.", "properties": {"barrier for holes": {"bar": "missed, with too few cases, an error in a change of 0.43 eV, against a bar of 0.35 and 0.73 for predicting no change, and an error in a value of 0.58 eV, against a bar of 0.17", "least_change_taken_as_resolved": "0.75 eV"}}, "failed": {"barrier for electrons": "an error in a change of 0.83 eV, against a bar of 0.13 and 0.27 for predicting no change"}}, "warnings": "An alloy is one small ordered cell, the interfaces are undoped, and the atoms don't vibrate. Whether a layer could be grown, or would relax its strain, separate or take another structure, is untested. Each bulk layer keeps a centre of inversion, so a ferroelectric is calculated unpolarised. The superlattice's free planes can polarise. In five junctions with a titanate, barring their moves in the plane changed the r²SCAN line-up by up to 0.05 eV. Relaxed in the DFT code's r²SCAN, eleven alloys' lattice constants lay from 0.1% below to 0.8% above the interpolated ones, so an alloy's strains can be out by that much. Two B cations in equal amounts are in rock-salt order, whose gap may be far from a random alloy's. The layers share an AO plane at one interface and a BO₂ plane at the other, and the barriers are the mean of the two. Those planes leave no charge even where the cations' valences differ, so any electron gas is left out.", "definitions": "The barrier for electrons is the second layer's conduction edge less the first's, and that for holes is the first's valence edge less the second's. Of the four methods, the last is the result, and the only one that the check against measurements speaks of. The substrate only sets the lattice in the plane. Strain is positive under tension, against a lattice that in an alloy is interpolated linearly between calculated ones.", "barriers_from_the_first_layer_into_the_second_eV": {"r²SCAN": {"electrons": -2.634, "holes": -0.404}, "HSE06": {"electrons": -2.495, "holes": -0.71}, "dielectric-dependent hybrid": {"electrons": -2.687, "holes": -0.984}, "that hybrid with spin–orbit coupling": {"electrons": -2.709, "holes": -0.987}}, "calculated_alignment": "straddling (type I)", "layers": [{"material": "LaAl₀.₅In₀.₅O₃", "is_an_ordered_model_of_an_alloy": true, "strains_along_the_cell_vectors_in_the_plane_percent": [-1.37, -1.37], "principal_strains_in_the_plane_percent": [-1.37, -1.37], "strain_along_the_growth_percent": 1.73, "mean_bonds_A": {"In–O": 2.138, "Al–O": 1.914}, "mean_B_O_B_angles_degrees": {"in the plane": 153.4, "across the plane": 154.6}, "electronic_permittivity_r2scan": 4.38, "share_of_exact_exchange": 0.228, "orbitals_of_the_edges_r2scan": {"valence": {"O 2p": 0.943, "In 4d": 0.014, "La 5p": 0.026, "La 5d": 0.009}, "conduction": {"O 2s": 0.235, "O 2p": 0.133, "In 5s": 0.235, "Al 3s": 0.06, "La 5s": 0.022, "La 6s": 0.174, "La 5d": 0.028, "La 4f": 0.111}}, "gap_eV": {"r²SCAN": 4.926, "HSE06": 5.904, "dielectric-dependent hybrid": 6.431, "that hybrid with spin–orbit coupling": 6.431}, "structure_before_relaxing_A": {"symbols": ["O", "O", "O", "O", "O", "O", "O", "O", "O", "O", "O", "O", "In", "Al", "Al", "In", "La", "La", "La", "La"], "cell": [[5.524, 0.0, 0.0], [0.0, 5.524, 0.0], [0.0, 0.0, 7.987064]], "positions": [[1.2429, 1.5191, -0.199677], [4.0049, 1.2429, 0.199677], [1.5191, 4.2811, -0.199677], [4.2811, 4.0049, 0.199677], [0.2762, 0.0, 1.996766], [2.4858, 2.762, 1.996766], [1.2429, 1.5191, 4.193209], [4.0049, 1.2429, 3.793855], [1.5191, 4.2811, 4.193209], [4.2811, 4.0049, 3.793855], [-0.2762, 0.0, 5.990298], [3.0382, 2.762, 5.990298], [0.0, 0.0, 0.0], [2.762, 2.762, 0.0], [0.0, 0.0, 3.993532], [2.762, 2.762, 3.993532], [2.762, 0.0, 1.996766], [0.0, 2.762, 1.996766], [2.762, 0.0, 5.990298], [0.0, 2.762, 5.990298]]}, "structure_after_relaxing_A": {"symbols": ["O", "O", "O", "O", "O", "O", "O", "O", "O", "O", "O", "O", "In", "Al", "Al", "In", "La", "La", "La", "La"], "cell": [[5.524, 0.0, 0.0], [0.0, 5.524, 0.0], [-0.094648, 0.0, 8.05768]], "positions": [[1.175088, 1.659391, 7.706714], [3.844735, 1.246842, 0.360052], [1.584616, 4.277158, 7.697628], [4.254263, 3.864609, 0.350965], [0.417791, 0.090531, 2.131065], [2.296885, 2.852531, 1.897775], [1.035411, 1.515158, 4.388892], [3.984413, 1.102609, 3.677874], [1.444939, 4.421391, 4.379805], [4.393941, 4.008842, 3.668788], [5.011561, -0.090531, 5.926615], [3.132467, 2.671469, 6.159905], [0.0, 0.0, 0.0], [2.762, 2.762, -0.0], [-0.047324, 0.0, 4.02884], [2.714676, 2.762, 4.02884], [2.788838, -0.168551, 2.00456], [-0.074162, 2.593449, 2.02428], [2.640513, 0.168551, 6.05312], [-0.020486, 2.930551, 6.0334]]}}, {"material": "Ba₀.₅Pb₀.₅Sn₀.₂₅Ti₀.₇₅O₃", "is_an_ordered_model_of_an_alloy": true, "strains_along_the_cell_vectors_in_the_plane_percent": [-2.32, -2.32], "principal_strains_in_the_plane_percent": [-2.32, -2.32], "strain_along_the_growth_percent": 2.09, "mean_bonds_A": {"Sn–O": 2.038, "Ti–O": 1.966}, "mean_B_O_B_angles_degrees": {"in the plane": 175.6, "across the plane": 179.6}, "electronic_permittivity_r2scan": 6.07, "share_of_exact_exchange": 0.165, "orbitals_of_the_edges_r2scan": {"valence": {"O 2p": 0.736, "Pb 6s": 0.26}, "conduction": {"Ti 3d": 0.999}}, "gap_eV": {"r²SCAN": 1.889, "HSE06": 2.7, "dielectric-dependent hybrid": 2.761, "that hybrid with spin–orbit coupling": 2.734}, "structure_before_relaxing_A": {"symbols": ["O", "O", "O", "O", "O", "O", "O", "O", "O", "O", "O", "O", "Sn", "Ti", "Ti", "Ti", "Ba", "Pb", "Ba", "Pb"], "cell": [[5.524, 0.0, 0.0], [0.0, 5.524, 0.0], [0.0, 0.0, 8.110254]], "positions": [[1.2429, 1.5191, -0.202766], [4.0049, 1.2429, 0.202766], [1.5191, 4.2811, -0.202766], [4.2811, 4.0049, 0.202766], [0.276187, 0.0, 2.027564], [2.485813, 2.762, 2.027564], [1.2429, 1.5191, 4.257893], [4.0049, 1.2429, 3.852361], [1.5191, 4.2811, 4.257893], [4.2811, 4.0049, 3.852361], [-0.276187, 0.0, 6.082691], [3.038187, 2.762, 6.082691], [0.0, 0.0, 0.0], [2.762, 2.762, 0.0], [0.0, 0.0, 4.055127], [2.762, 2.762, 4.055127], [2.762, 0.0, 2.027564], [0.0, 2.762, 2.027564], [2.762, 0.0, 6.082691], [0.0, 2.762, 6.082691]]}, "structure_after_relaxing_A": {"symbols": ["O", "O", "O", "O", "O", "O", "O", "O", "O", "O", "O", "O", "Sn", "Ti", "Ti", "Ti", "Ba", "Pb", "Ba", "Pb"], "cell": [[5.524, 0.0, 0.0], [0.0, 5.524, 0.0], [0.00036, -0.0006, 8.163808]], "positions": [[1.327248, 1.504022, 8.16037], [4.024933, 1.335636, 0.000992], [1.499427, 4.187764, 8.162816], [4.197112, 4.019378, 0.003438], [0.003325, 0.003242, 2.100156], [2.753766, 2.760616, 2.07173], [1.39111, 1.369724, 4.084906], [4.1727, 1.409044, 4.081027], [1.351661, 4.114356, 4.082781], [4.13325, 4.153676, 4.078902], [5.521035, -0.003842, 6.063652], [2.770594, 2.762784, 6.092078], [0.0, -0.0, -0.0], [2.762, 2.762, -0.0], [0.00018, -0.0003, 4.081904], [2.76218, 2.7617, 4.081904], [2.764072, -0.000866, 2.068583], [0.010175, 2.759837, 2.105558], [2.760288, 0.000266, 6.095225], [-0.009815, 2.763563, 6.05825]]}}], "superlattice": {"thicknesses_A": {"Ba₀.₅Pb₀.₅Sn₀.₂₅Ti₀.₇₅O₃": 22.5, "LaAl₀.₅In₀.₅O₃": 26.2}, "atoms_held": [1, 3, 6, 8, 11, 14, 17, 20, 23, 26, 29, 31, 34, 36, 39, 42, 45, 48, 51, 53, 56, 59, 63, 66, 70, 73, 76, 79, 82, 85, 89, 92, 95, 98, 102, 105, 108, 111, 115, 118], "structure_before_relaxing_A": {"symbols": ["O", "O", "O", "O", "O", "O", "O", "O", "O", "O", "O", "O", "O", "O", "O", "O", "O", "O", "O", "O", "O", "O", "O", "O", "O", "O", "O", "O", "O", "O", "O", "O", "O", "Sn", "Sn", "Sn", "Ti", "Ti", "Ti", "Ti", "Ti", "Ti", "Ti", "Ti", "Ba", "Ba", "Ba", "Pb", "Pb", "Pb", "Ba", "Ba", "Pb", "Pb", "Pb", "O", "O", "O", "O", "O", "O", "O", "O", "O", "O", "O", "O", "O", "O", "O", "O", "O", "O", "O", "O", "O", "O", "O", "O", "O", "O", "O", "O", "O", "O", "O", "O", "O", "O", "O", "O", "O", "O", "O", "In", "In", "In", "Al", "Al", "Al", "Al", "Al", "Al", "Al", "In", "In", "In", "La", "La", "La", "La", "La", "La", "La", "La", "La", "La", "La", "La", "La"], "cell": [[5.524, 0.0, 0.0], [0.0, 5.524, 0.0], [-0.306616, -0.00165, 48.637932]], "positions": [[1.020272, 1.502972, 48.634494], [1.327248, 1.504022, 8.16037], [1.327608, 1.503422, 16.324178], [4.025293, 1.335036, 8.1648], [4.025653, 1.334436, 16.328608], [1.192451, 4.186714, 48.63694], [1.499427, 4.187764, 8.162816], [1.499787, 4.187164, 16.326624], [4.197472, 4.018778, 8.167246], [4.197832, 4.018178, 16.331054], [0.003325, 0.003242, 2.100156], [0.003685, 0.002642, 10.263964], [0.004045, 0.002042, 18.427772], [2.753766, 2.760616, 2.07173], [2.754126, 2.760016, 10.235538], [2.754486, 2.759416, 18.399346], [1.39111, 1.369724, 4.084906], [1.39147, 1.369124, 12.248714], [1.39183, 1.368524, 20.412522], [4.1727, 1.409044, 4.081027], [4.17306, 1.408444, 12.244835], [4.17342, 1.407844, 20.408643], [1.351661, 4.114356, 4.082781], [1.352021, 4.113756, 12.246589], [1.352381, 4.113156, 20.410397], [4.13325, 4.153676, 4.078902], [4.13361, 4.153076, 12.24271], [4.13397, 4.152476, 20.406518], [-0.002965, 5.520158, 6.063652], [-0.002605, 5.519558, 14.22746], [2.770594, 2.762784, 6.092078], [2.770954, 2.762184, 14.255886], [2.771314, 2.761584, 22.419694], [-0.0, 0.0, -0.0], [0.00036, 5.5234, 8.163808], [0.00072, 5.5228, 16.327616], [2.76236, 2.7614, 8.163808], [2.76272, 2.7608, 16.327616], [0.00018, 5.5237, 4.081904], [0.00054, 5.5231, 12.245712], [0.0009, 5.5225, 20.40952], [2.76218, 2.7617, 4.081904], [2.76254, 2.7611, 12.245712], [2.7629, 2.7605, 20.40952], [2.764072, 5.523134, 2.068583], [2.764432, 5.522534, 10.232391], [2.764792, 5.521934, 18.396199], [0.010175, 2.759837, 2.105558], [0.010535, 2.759237, 10.269366], [0.010895, 2.758637, 18.433174], [2.760288, 0.000266, 6.095225], [2.760648, -0.000334, 14.259033], [-0.009815, 2.763563, 6.05825], [-0.009455, 2.762963, 14.222058], [-0.009095, 2.762363, 22.385866], [1.247064, 1.657741, 24.113926], [1.152416, 1.657741, 32.171606], [1.057768, 1.657741, 40.229286], [3.822063, 1.245192, 24.824944], [3.727415, 1.245192, 32.882624], [3.632767, 1.245192, 40.940304], [3.844735, 1.246842, 0.360052], [1.656592, 4.275508, 24.10484], [1.561944, 4.275508, 32.16252], [1.467296, 4.275508, 40.2202], [4.231591, 3.862959, 24.815857], [4.136943, 3.862959, 32.873537], [4.042295, 3.862959, 40.931217], [4.254263, 3.864609, 0.350965], [0.395119, 0.088881, 26.595957], [0.300471, 0.088881, 34.653637], [0.205823, 0.088881, 42.711317], [2.274213, 2.850881, 26.362667], [2.179565, 2.850881, 34.420347], [2.084917, 2.850881, 42.478027], [1.012739, 1.513508, 28.853784], [0.918091, 1.513508, 36.911464], [0.823443, 1.513508, 44.969144], [3.961741, 1.100959, 28.142766], [3.867093, 1.100959, 36.200446], [3.772445, 1.100959, 44.258126], [1.422267, 4.419741, 28.844697], [1.327619, 4.419741, 36.902377], [1.232971, 4.419741, 44.960057], [4.371269, 4.007192, 28.13368], [4.276621, 4.007192, 36.19136], [4.181973, 4.007192, 44.24904], [5.083537, 5.431819, 22.333827], [4.988889, 5.431819, 30.391507], [4.894241, 5.431819, 38.449187], [4.799593, 5.431819, 46.506867], [3.109795, 2.669819, 30.624797], [3.015147, 2.669819, 38.682477], [2.920499, 2.669819, 46.740157], [-0.022672, 5.52235, 24.464892], [-0.11732, 5.52235, 32.522572], [-0.211968, 5.52235, 40.580252], [2.739328, 2.76035, 24.464892], [2.64468, 2.76035, 32.522572], [2.550032, 2.76035, 40.580252], [2.762, 2.762, 0.0], [-0.069996, 5.52235, 28.493732], [-0.164644, 5.52235, 36.551412], [-0.259292, 5.52235, 44.609092], [2.692004, 2.76035, 28.493732], [2.597356, 2.76035, 36.551412], [2.502708, 2.76035, 44.609092], [2.766166, 5.353799, 26.469452], [2.671518, 5.353799, 34.527132], [2.57687, 5.353799, 42.584812], [-0.096834, 2.591799, 26.489172], [-0.191482, 2.591799, 34.546852], [5.23787, 2.591799, 42.604532], [2.712489, 0.166901, 22.460332], [2.617841, 0.166901, 30.518012], [2.523193, 0.166901, 38.575692], [2.428545, 0.166901, 46.633372], [-0.043158, 2.928901, 30.498292], [-0.137806, 2.928901, 38.555972], [-0.232454, 2.928901, 46.613652]]}, "structure_after_relaxing_A": {"symbols": ["O", "O", "O", "O", "O", "O", "O", "O", "O", "O", "O", "O", "O", "O", "O", "O", "O", "O", "O", "O", "O", "O", "O", "O", "O", "O", "O", "O", "O", "O", "O", "O", "O", "Sn", "Sn", "Sn", "Ti", "Ti", "Ti", "Ti", "Ti", "Ti", "Ti", "Ti", "Ba", "Ba", "Ba", "Pb", "Pb", "Pb", "Ba", "Ba", "Pb", "Pb", "Pb", "O", "O", "O", "O", "O", "O", "O", "O", "O", "O", "O", "O", "O", "O", "O", "O", "O", "O", "O", "O", "O", "O", "O", "O", "O", "O", "O", "O", "O", "O", "O", "O", "O", "O", "O", "O", "O", "O", "O", "In", "In", "In", "Al", "Al", "Al", "Al", "Al", "Al", "Al", "In", "In", "In", "La", "La", "La", "La", "La", "La", "La", "La", "La", "La", "La", "La", "La"], "cell": [[5.524, 0.0, 0.0], [0.0, 5.524, 0.0], [-0.306616, -0.00165, 48.637932]], "positions": [[1.251112, 1.345737, 48.381306], [1.327248, 1.504022, 8.16037], [1.487195, 1.338929, 16.32162], [4.025293, 1.335036, 8.1648], [4.185072, 1.507697, 16.377242], [1.094372, 4.039157, 48.363275], [1.499427, 4.187764, 8.162816], [1.290786, 4.002732, 16.295787], [4.197472, 4.018778, 8.167246], [4.003115, 4.203113, 16.350796], [0.076016, 0.055935, 2.074571], [0.003685, 0.002642, 10.263964], [0.065862, -0.050118, 18.442374], [2.78575, 2.774473, 2.022733], [2.754126, 2.760016, 10.235538], [2.596659, 2.800612, 18.399823], [1.435916, 1.393005, 4.086154], [1.39147, 1.369124, 12.248714], [1.412794, 1.348989, 20.579515], [4.223208, 1.443196, 4.012324], [4.17306, 1.408444, 12.244835], [4.145815, 1.437216, 20.296899], [1.417108, 4.172638, 4.081832], [1.352021, 4.113756, 12.246589], [1.360942, 4.181366, 20.602906], [4.183281, 4.178786, 4.03285], [4.13361, 4.153076, 12.24271], [4.048413, 4.234772, 20.416272], [-0.027857, 5.566131, 6.048546], [-0.002605, 5.519558, 14.22746], [2.876032, 2.764892, 6.081274], [2.770954, 2.762184, 14.255886], [2.960517, 2.662155, 22.419334], [0.027187, 0.006016, 0.014772], [0.00036, 5.5234, 8.163808], [-0.004298, 5.529696, 16.331565], [2.76236, 2.7614, 8.163808], [2.763716, 2.771107, 16.347694], [-0.035413, 5.502597, 4.076456], [0.00054, 5.5231, 12.245712], [0.033697, 5.532662, 20.437865], [2.653453, 2.760054, 4.015416], [2.76254, 2.7611, 12.245712], [2.871014, 2.781774, 20.489512], [2.759534, 5.530418, 2.025025], [2.764432, 5.522534, 10.232391], [2.788617, 5.554709, 18.410917], [-0.216353, 2.703813, 2.087696], [0.010535, 2.759237, 10.269366], [0.157883, 2.806333, 18.389463], [2.732698, 0.000565, 6.086714], [2.760648, -0.000334, 14.259033], [-0.181162, 2.729763, 6.049623], [-0.009455, 2.762963, 14.222058], [0.086956, 2.732474, 22.49588], [1.254842, 1.632531, 24.228244], [1.152416, 1.657741, 32.171606], [1.050422, 1.65782, 40.238171], [3.817003, 1.189847, 24.704524], [3.727415, 1.245192, 32.882624], [3.621929, 1.234717, 40.952319], [4.266701, 1.5693, 0.067176], [1.754676, 4.312731, 24.153353], [1.561944, 4.275508, 32.16252], [1.469513, 4.276401, 40.228388], [4.255743, 3.807387, 24.758604], [4.136943, 3.862959, 32.873537], [4.042287, 3.852001, 40.945209], [4.019596, 4.221278, -0.002184], [0.391023, 0.053919, 26.590695], [0.300471, 0.088881, 34.653637], [0.167394, 0.06594, 42.715893], [2.322397, 2.830636, 26.363486], [2.179565, 2.850881, 34.420347], [2.093387, 2.843928, 42.485999], [1.018494, 1.50629, 28.834481], [0.918091, 1.513508, 36.911464], [0.751951, 1.558936, 44.906671], [3.969817, 1.078614, 28.124912], [3.867093, 1.100959, 36.200446], [3.721959, 1.021355, 44.342163], [1.441203, 4.412781, 28.841389], [1.327619, 4.419741, 36.902377], [1.302608, 4.472605, 44.910553], [4.398505, 3.978719, 28.128159], [4.276621, 4.007192, 36.19136], [4.230574, 3.947693, 44.368093], [5.231262, 5.626051, 22.338514], [4.99608, 5.424982, 30.385939], [4.894241, 5.431819, 38.449187], [4.953711, 5.493705, 46.567107], [3.115234, 2.662437, 30.622861], [3.015147, 2.669819, 38.682477], [2.786553, 2.70413, 46.709207], [0.012847, 5.454978, 24.463858], [-0.11732, 5.52235, 32.522572], [-0.220108, 5.517367, 40.582601], [2.73475, 2.730274, 24.459183], [2.64468, 2.76035, 32.522572], [2.55023, 2.754657, 40.583796], [2.810823, 2.777985, -0.013186], [-0.062015, 5.503402, 28.485816], [-0.164644, 5.52235, 36.551412], [-0.230469, 5.502965, 44.621329], [2.710992, 2.74897, 28.489771], [2.597356, 2.76035, 36.551412], [2.479811, 2.727179, 44.610767], [2.778287, 5.339268, 26.436613], [2.671518, 5.353799, 34.527132], [2.563301, 5.334789, 42.603388], [-0.070941, 2.55522, 26.466857], [-0.191482, 2.591799, 34.546852], [5.232855, 2.578715, 42.634372], [2.776233, 0.080794, 22.438738], [2.622634, 0.160666, 30.513272], [2.523193, 0.166901, 38.575692], [2.497939, 0.032839, 46.647892], [-0.033233, 2.923749, 30.486324], [-0.137806, 2.928901, 38.555972], [-0.292263, 2.800551, 46.671477]]}}, "run_times": ["r²SCAN relaxation of a strained layer in the DFT code, 4 runs (20 atoms): 35 to 56 s each on 16 vCPUs (AMD EPYC, Intel Xeon).", "r²SCAN bands and permittivity of a strained layer in the DFT code, 2 runs (20 atoms): 56 to 136 s each on 16 vCPUs (AMD EPYC, Intel Xeon).", "r²SCAN, HSE06, dielectric-dependent hybrid and spin–orbit levels of a strained layer in the DFT code, 2 runs (20 atoms): 103 to 277 s each on 16 vCPUs (AMD EPYC, Intel Xeon).", "r²SCAN relaxation of the superlattice (120 atoms): 316 s on 16 vCPUs (AMD EPYC)."]}